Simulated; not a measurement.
{"step": "H2* + Cl* → HCl* + H*", "covered_by": "Cl*, 6 in the cell, or 5.6 a nm²", "face": "RuAl(100)", "about": "Part of a network of reactions for the thermal atomic layer deposition of RuAl on itself. The slab was cut from the crystal at rev-vdW-DF2's lattice (a = 2.993 Å), and is 8.8 Å thick, with its lowest 57% of atoms held and Al outermost. In rev-vdW-DF2 it had the lowest surface energy of 8 endings of 5 low-index faces that aren't polar, each in its smallest cell, at chemical potentials midway between those of the film's equilibria with its two neighbouring solids. In rev-vdW-DF2's tests of this slab with Cl, CO and an adatom, a finer k-mesh than the energies' moved an energy of adsorption by up to 0.02 eV (0.9%), a wider cell (where the site was the same) by 0.02 eV (0.9%), and more held layers by 0.02 eV (1.2%), where the percentages are of those energies' mean size.", "method": "Plane-wave PAW DFT in our DFT code. rev-vdW-DF2 made the structures and vibrations, from starts that learned potentials proposed, and r²SCAN+rVV10, optB88-vdW and RPBE are single points on those structures. optB88-vdW is close kin to rev-vdW-DF2, so their agreement shows little. RPBE has no dispersion, so it binds large fragments too weakly, to the slab and to each other. A star marks what is adsorbed. Energies are electronic, with no zero-point energy unless they say so. PET-MAD ran with D3 dispersion. The slab is Al48Ru36, with its lowest 48 atoms held, in a cell of 1.07 nm² by 25 Å, with a dipole correction. Its k-mesh is 2×2 shifted for structures and 3×3 for energies, which are extrapolated from a Gaussian smearing of 0.2 eV. Each energy had a search for lower electronic states. rev-vdW-DF2's also tested for a magnet, and the other methods have spin only where it found one. In a bond or a structure the slab's atoms are marked (s) and the layer's (l), and z is from the slab's highest atom under the layer alone. Atoms count as bonded within 1.22 times the sum of their covalent radii plus 0.1 Å, and hollows of different stacking aren't told apart. Wavenumbers are with the slab held still, so by the reduced mass the stretch of a bond to one of its atoms is too low, by up to about half where that atom is much the lighter. The layer is held still too, so the stretch of a heavy atom's bond to one of its light atoms can be several times too low. The layer's copies are spectators, and whatever the equation names is added to them. Every structure has that same count, which stay whole on the slab but are arranged anew, and its energy is taken against the layer alone, as its own search arranged it, which needn't be the lowest way. What is added can squeeze the spectators into the rest of a small cell, which can cost more than on a wide face at this coverage. Only a metal atom that is added, bare or in a complex, may bond to spectators, and not if one of its ligands is their like. Any other bond to one counts as another species, and so as another step. Whether such a layer would form, or last at a process's temperature, isn't tested here. Each reactant and product is at its lowest found, in a cell of its own with the whole layer. But H2* was sought by landing the free molecule, so a lower form may lie behind a barrier. A path may pass through such a form, and the values still count from the given one.", "the_layer_alone_in_rev-vdW-DF2": {"copies_by_their_bonds": {"Cl to 1 Al": 3, "Cl to 2 Al": 3}}, "search": "The learned potential PET-MAD began 18 scans and 40 guesses with the bonds half made, tried tops in 32 further arrangements of the spectators, and refined the lowest. DFT tried 3 of its lowest paths, and a lower one may exist. Moves between sites, of the spectators too, are taken to be faster than the step.", "known_errors": ["Against 15 barriers of small molecules on Ru, Rh, Ir and NiAl, derived from measurements (three are those of functionals that match molecular beams, one of them RPBE), the mean absolute error was 0.41 eV (46% of the mean size) in rev-vdW-DF2, 0.50 (55%) in r²SCAN+rVV10, 0.35 (39%) in optB88-vdW and 0.16 (18%) in RPBE. On average rev-vdW-DF2 put the 7 from the gas 0.56 eV (77%) too low, the 5 splittings on the surface 0.29 eV (31%) too low and the 3 recombinations 0.28 eV (22%) too high. In rev-vdW-DF2, 29 differences between them of over 0.2 eV (0.87 on average) were 58% off, and 86% had the right sign. So rev-vdW-DF2 missed our pass mark (0.2 eV and 25%, with differences under 50% off and 85% right in sign). RPBE met it. Trends between faces are barely tested. No measured case had a halogen, a precursor or a large ligand, or was on Mo or a silicide.", "That check is of clean faces. Among spectators only two values were checked, water's binding among O on Ru and CO's barrier to burning among O on Rh (with 0.44 of a layer, against the measured 0.5), and the mean absolute error was 0.18 eV (20% of the mean size) in rev-vdW-DF2, 0.33 (37%) in r²SCAN+rVV10, 0.18 (21%) in optB88-vdW and 0.27 (30%) in RPBE. These are too few for a pass.", "A lower arrangement may exist. A fragment that is no step's reactant has seldom had such a start.", "Of 161 random states and tops on covered faces, a search twice as long from another seed found one lower by over 0.1 eV for 29 (18%), by 1.12 eV at most, and only a higher one for 25. It found one for 1 of the 2 that had none.", "In 14 random cases with no spin in the narrower cells, VASP's r²SCAN+rVV10 gave the saddles' heights over their two ends within 0.008 eV of this program's on average (1.0% of their mean size), and 0.04 eV at worst."], "outcome": "The top is a saddle that was converged on DFT's forces, with a negative curvature along its mode. DFT relaxations from its two sides gave the structures before and after it. Those could stop at 0.05 eV/Å, so either may be a shelf and no true minimum.", "top_above_the_reactants_eV": {"covered": {"rev-vdW-DF2": 1.1, "r²SCAN+rVV10": 1.2, "optB88-vdW": 1.14, "RPBE": 1.11, "range": "0.10 eV, 9% of their mean size (0.10 eV without RPBE)"}}, "top_above_the_products_eV": {"covered": {"rev-vdW-DF2": 0.58, "r²SCAN+rVV10": 0.8, "optB88-vdW": 0.47, "RPBE": 0.57, "range": "0.33 eV, 55% of their mean size (0.33 eV without RPBE)"}}, "reaction_energy_eV": {"covered": {"rev-vdW-DF2": 0.51, "r²SCAN+rVV10": 0.4, "optB88-vdW": 0.67, "RPBE": 0.53, "range": "0.27 eV, 51% of their mean size (0.27 eV without RPBE)", "signs": "agree"}, "clean": {"rev-vdW-DF2": 1.49, "r²SCAN+rVV10": 1.58, "optB88-vdW": 1.54, "RPBE": 1.49}}, "rates": {"about": "By transition-state theory, at kT/h over the highest in free energy of the top and the two sides, with no tunnelling, diffusion or count of equivalent paths. Where two fragments meet, a constant is per site, and is to be multiplied by both coverages. The adsorbate's atoms vibrate harmonically on a rigid slab, with imaginary modes and those under 50 cm⁻¹ raised to that, which understates the entropy of what is loosely bound. They leave out the layer's own vibrations and the entropy of its arrangements.", "°C": [200, 300, 400], "forward": {"rev-vdW-DF2_zero_point_change_to_the_top_eV": -0.02, "rev-vdW-DF2_prefactor_over_the_top_at_300_°C_per_s": "2.8e+12", "log10_rate_constant_per_s": {"rev-vdW-DF2": [1.0, 3.0, 4.4], "r²SCAN+rVV10": [-0.1, 2.0, 3.6], "optB88-vdW": [0.5, 2.6, 4.0], "RPBE": [0.9, 2.9, 4.3], "range": [1.1, 1.0, 0.8], "range_without_RPBE": [1.1, 1.0, 0.8]}}, "backward": {"rev-vdW-DF2_zero_point_change_to_the_top_eV": 0.0, "rev-vdW-DF2_prefactor_over_the_top_at_300_°C_per_s": "1.2e+13", "log10_rate_constant_per_s": {"rev-vdW-DF2": [6.8, 7.9, 8.7], "r²SCAN+rVV10": [4.5, 6.0, 7.1], "optB88-vdW": [8.0, 9.0, 9.6], "RPBE": [6.9, 8.0, 8.8], "range": [3.5, 3.0, 2.5], "range_without_RPBE": [3.5, 3.0, 2.5]}}}, "in_rev-vdW-DF2": {"apart": {"H2*": "no bond to the slab", "Cl*": "Cl to 1 Al", "HCl*": "Cl to 1 Al", "H*": "H to 1 Ru"}, "along_the_path": {"before": {"eV_against_the_top_on_the_structures_mesh": -1.05, "parting_H1–H2_Å": 0.77, "forming_H2–Cl3_Å": 2.55, "bonded": "Cl to 1 Al"}, "top": {"eV_against_the_top_on_the_structures_mesh": 0.0, "parting_H1–H2_Å": 2.08, "forming_H2–Cl3_Å": 1.33, "bonded": "H to 1 Al; Cl to 1 Al"}, "after": {"eV_against_the_top_on_the_structures_mesh": -0.02, "parting_H1–H2_Å": 2.51, "forming_H2–Cl3_Å": 1.38, "bonded": "H to 1 Al; Cl to 1 Al"}}, "at_the_top": {"bonds_to_the_slab_Å": {"H1–Al(s)": [1.61], "Cl3–Al(s)": [2.51]}, "own_bonds_Å": {"H2–Cl3": 1.33}, "bader_charge_e": -0.75, "bader_charges_e": {"H1": -0.7, "H2": 0.35, "Cl3": -0.41}, "work_function_eV": {"the_layer_alone": 5.76, "with_it": 5.66}, "wavenumbers_cm-1": "349i 84 105 147 529 572 667 1754 2339", "to_the_nearest_spectators_Å": ["H2–Cl(l) 2.38", "H1–Cl(l) 3.28", "H1–Cl(l) 3.28"], "structure_Å": "H1 0.00 0.00 1.57; H2 -0.10 -1.96 2.27; Cl3 -1.27 -2.60 2.33; Al(s) 0.00 -0.04 -0.04; Al(s) -1.60 -2.53 -0.16; Cl(l) 2.28 -2.08 2.14; Cl(l) 2.85 1.62 1.78; Cl(l) -1.50 2.91 1.80"}}, "notes": ["HCl* is bound differently on the clean face (no bond to the slab), so the two faces' values are of unlike states.", "The clean face's top is no saddle.", "Where a top lies below the reactants or the products, the barrier is only the rise to the higher of those."], "doubts": ["Some of these results are doubtful; see the notes after them."], "notes_on_the_results": {"doubts": ["In rev-vdW-DF2 1 of 3 starts of HCl* didn't stay as they were. The lowest of those bonded to a spectator, or changed or pushed off one, 0.11 eV below the given state, which may be short-lived."]}, "run_times": ["a search for a fragment's layers with the learned potential PET-MAD (104 atoms): 2,814 s on 16 vCPUs (AMD EPYC).", "anneals by molecular dynamics, and relaxations with a learned potential, and not DFT (90 atoms): 114 s on one shared H100.", "relaxations with a learned potential, and not DFT (90 atoms): 2 s on one shared H100.", "rev-vdW-DF2 relaxation of a slab in our DFT code, 5 runs (90 atoms): 40 to 66 s each on 16 vCPUs (AMD EPYC).", "rev-vdW-DF2 single point on a slab in our DFT code, with a search for lower electronic states, 3 runs (90 to 93 atoms): 25 to 329 s each on 16 vCPUs (AMD EPYC, Intel Xeon).", "a search for a fragment's poses with the learned potential PET-MAD (86 atoms): 145 s on 16 vCPUs (AMD EPYC).", "a search for a step's saddles with the learned potential PET-MAD, 2 runs (87 to 93 atoms): 1,713 to 2,835 s each on 16 vCPUs (AMD EPYC, Intel Xeon).", "a search for a fragment's poses among spectators with the learned potential PET-MAD (92 atoms): 161 s on 16 vCPUs (AMD EPYC).", "rev-vdW-DF2 search for a saddle and its ends in our DFT code, with the learned potential PET-MAD choosing the steps (93 atoms): 841 s on 16 vCPUs (AMD EPYC).", "r²SCAN+rVV10 single point on a slab in our DFT code, with a search for lower electronic states, 2 runs (90 to 93 atoms): 155 to 163 s each on 16 vCPUs (AMD EPYC).", "optB88-vdW single point on a slab in our DFT code, with a search for lower electronic states, 2 runs (90 to 93 atoms): 56 to 92 s each on 16 vCPUs (AMD EPYC, Intel Xeon).", "RPBE single point on a slab in our DFT code, with a search for lower electronic states, 2 runs (90 to 93 atoms): 41 to 62 s each on 16 vCPUs (AMD EPYC, Intel Xeon).", "rev-vdW-DF2 force constants of an adsorbate by finite differences in our DFT code (93 atoms): 290 s on 16 vCPUs (AMD EPYC)."]}